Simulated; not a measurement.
{"formula": "Cs2NaPu3O12", "space_group": "R-3m", "property": "magnetic ground state among collinear orders", "method": {"name": "r²SCAN+U (U = 1 eV on Pu)", "program": "dft", "known_error": "Our tests don't give its error for the magnetic order of a compound of Np or Pu, and it can choose the wrong order, or give one to a crystal that really has none."}, "notes": ["The moments are spins alone, and a site's is that within a sphere whose radius is about 0.4 of its atom's shortest bond.", "A label such as O1 counts that element's sites, in the structure's order.", "The values with spin–orbit coupling rest on a further run, with no atom moved and the spins started along c. All the others leave it out. A small change in an actinide's spin doesn't show that the coupling matters little.", "The moments on plutonium are the spins alone, without the orbital moment, which opposes the spin and is usually as large or larger. The real moments on plutonium, and their order, may be quite different, or they may vanish.", "With spin–orbit coupling a gap in r²SCAN+U is usually too narrow, so it needn't be nearer the real one than the gap without."], "caution": "Some of these results are doubtful; see the notes after them.", "structure": {"cell": {"a": 7.957, "c": 17.927}, "sites": [["Cs", "6c", 0, 0, 0.3827], ["Na", "3a", 0, 0, 0], ["Pu", "9d", 0.5, 0, 0.5], ["O", "18h", 0.1285, 0.8715, 0.1824], ["O", "18h", 0.1435, 0.8565, 0.932]], "relaxed_in": "r²SCAN+U (U = 1 eV on Pu)", "starting_structure": "a calculated one from the Alexandria database"}, "values": {"magnetic_order": "ferrimagnetic", "kind_of_order_is_decided_in_this_method": false, "net_moment_μB_per_formula_unit": 1.0, "magnetisation_T": 0.036, "site_moments_μB": {"Pu": [1.04, -1.05], "O1": [-0.01, -0.09], "O2": [0.05, -0.05]}, "with_spin_orbit": {"sizes_of_spin_moments_μB": {"Pu": 1.0}, "net_spin_moment_μB_per_formula_unit": 0.97}, "without_it_on_the_same_k_points": {"sizes_of_spin_moments_μB": {"Pu": 1.04}, "net_spin_moment_μB_per_formula_unit": 1.0}, "list_of_orders": [{"order": "the ground state's order (spins opposed in 2/3 of the Pu–Pu pairs at 3.98 Å, 2/3 at 6.40 Å and 2/3 at 6.89 Å)", "energy_meV_per_magnetic_atom": -9.9}, {"order": "spins opposed in 2/3 of the Pu–Pu pairs at 3.98 Å, 1/3 at 6.40 Å and 2/3 at 6.89 Å", "energy_meV_per_magnetic_atom": -9.9}, {"order": "spins opposed in 2/3 of the Pu–Pu pairs at 3.98 Å, 2/3 at 6.40 Å and 1/3 at 6.89 Å", "energy_meV_per_magnetic_atom": -9.4}, {"order": "spins opposed in 2/3 of the Pu–Pu pairs at 3.98 Å, 1/3 at 6.40 Å and 1/3 at 6.89 Å", "energy_meV_per_magnetic_atom": -9.4}, {"order": "parallel spins", "energy_meV_per_magnetic_atom": 0}]}, "ground_state": {"method": "r²SCAN+U", "program": "dft", "energy_above_hull_meV_per_atom": 37}, "notes_on_the_results": {"notes": ["By their coarse meshes of k-points, the list's energies can be several meV off.", "The magnetic order is undecided, since the lowest states are too close to rank with confidence. One of them has opposed spins and no net moment, and the values are for another. Spins are opposed in 2/3 of the Pu–Pu pairs at 3.98 Å. The pairs that O bridges at over 140° are Pu–O–Pu at 3.98 Å (142°), 2/3 opposed.", "This is the lowest state found from seven collinear starts. The list's distances and energies, per Pu, are from rougher runs with fewer k-points, on the structure relaxed from parallel spins. With the full k-points, and relaxed only where that promised a gain, this state lies 9.9 meV per Pu below parallel spins. Relaxing this order promised next to no gain, so its structure is the one to which the parallel start relaxed. The list leaves out further states, from −0.2 up.", "The electrons with a U may settle in several states, and this is the lowest that a search found in this cell."]}}